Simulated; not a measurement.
{"formula": "FeO(OH)", "space_group": "Cmc2_1", "property": "band gap and magnetic moments under pressure", "method": {"name": "r²SCAN+U+rVV10 (U = 2.5 eV on Fe), from cells of slightly less and more volume with the shape and atoms relaxed, at 0 K", "program": "dft", "known_error": "In our tests of r²SCAN on nine mostly stiff crystals without moments, the gap's dE/d ln V was on average 1.0 eV from the measured one and its dE/dP 7 meV per GPa, though a soft crystal's error per GPa can be many times that, and those tests say nothing of a magnet's slopes."}, "notes": ["Its molecules, chains or layers are only weakly bound to one another, so the modulus, and any slope per GPa, is rough.", "The remaining notes are on the crystal's structure and ground state.", "A real form can lie above another if it is made at high pressure or temperature. DFT can also misrank two forms, as r²SCAN puts rutile above anatase, and hcp Co above bcc.", "In our tests on oxides, the gap in r²SCAN with a U missed measured ones by 0.5 eV on average, and was about as often too wide as too narrow.", "r²SCAN+U+rVV10 can choose the wrong magnetic order, or give one to a crystal that really has none."], "caution": "The crystal's structure or ground state is in some doubt; see the notes after the results.", "values": {"gap_slope_with_pressure_meV_per_GPa": -14.1, "gap_slope_with_log_volume_eV": 1.26, "least_direct_gap_slope_with_log_volume_eV": 1.12, "log_moment_slope_with_log_volume": 0.04, "hydrostatic_bulk_modulus_GPa": 89.6}, "measured": ["Measured on FeOOH (goethite, Pnma): bulk modulus 126 GPa (298 K, second-order Birch-Murnaghan fit, K' fixed at 4, 0-32 GPa, high-pressure X-ray diffraction).", "Measured on FeHO2 (Pnma): bulk modulus 112.3 GPa (powder, energy-dispersive XRD in a multi-anvil press to 7.5 GPa).", "Measured on FeHO2 (Pnma): bulk modulus 111 GPa (compression to 24.5 GPa at room temperature)."], "structure": {"cell": {"a": 3.063, "b": 12.39, "c": 3.882}, "sites": [["Fe", "4a", 0, 0.1765, 0], ["O", "4a", 0, 0.2093, 0.4994], ["O", "4a", 0, 0.429, 0.5034], ["H", "4a", 0, 0.4821, 0.3098]], "relaxed_in": "r²SCAN+U+rVV10 (U = 2.5 eV on Fe)", "starting_structure": "a measured one from the Crystallography Open Database"}, "ground_state": {"method": "r²SCAN+U+rVV10", "program": "dft", "energy_above_hull_meV_per_atom": 31, "band_gap_eV": 2.3, "magnetic_order": "antiferromagnetic"}, "notes_on_the_results": {"notes": ["With 2% less and more volume (steps of 0.02 in ln V), and the shape and atoms relaxed, in the same magnetic order, the pressure changes by +1.91 and −1.67 GPa, which is a bulk modulus of 89.6 GPa. Each 1% of volume changes a by 0.23%, b by 0.70% and c by 0.07%.", "The r²SCAN+U+rVV10 gap changes by −26 meV when squeezed and by +25 meV when stretched, so dE/d ln V is 1.26 eV and dE/dP is −14.1 meV per GPa.", "The least direct gap changes by −23 meV when squeezed and by +22 meV when stretched, so its dE/d ln V is 1.12 eV and its dE/dP is −12.5 meV per GPa.", "The integral of the spin density's size, which is 1.17 μB per atom, changes by −0.08% when squeezed and by +0.07% when stretched, so d ln m/d ln V is 0.04.", "The remaining notes are on the crystal's structure and ground state.", "An atom of Fe has a shortest bond of 1.98 Å, against 1.81 in the starting structure. So it may have ended in a higher spin state than the real crystal's, and then the structure, moments and gap aren't the real one's.", "The crystal lies 31 meV per atom above another structure of this formula, a measured one (COD 2211652) in space group Pnma."]}, "run_times": {"this_property": ["r²SCAN+U+rVV10 relaxation in a fixed cell, 7 runs (16 atoms, 270 k-points, spin-polarised): from 18 s (1 step) to 42 s (6 steps) on 16 vCPUs (AMD EPYC), summing to 3.6 min.", "r²SCAN+U+rVV10 single point with band energies, 3 runs (16 atoms, 270 k-points, bands at 64 k-points, spin-polarised): 19 to 24 s each on 16 vCPUs (AMD EPYC), summing to 63 s.", "Together these used 74 vCPU-minutes."]}}